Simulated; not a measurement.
{"formula": "Ba2GeS5", "space_group": "Cm", "property": "Pockels effect", "method": {"name": "r²SCAN perturbation theory for χ⁽²⁾, the Raman tensors and the Born charges, and r²SCAN+rVV10 finite displacements for the vibrations at Γ, in a clamped cell at 0 K and at low optical frequency", "program": "The DFT code, with our own scripts for combining those by Veithen, Gonze and Ghosez's formula", "known_error": "In our tests on ten bulk crystals with gaps over 1.5 eV in r²SCAN, a main entry was typically 16% from the measured one and 0.6 to 1.3 times it, but three or four times off against films of AlN and GaN, and other entries were rougher."}, "notes": ["r is in Voigt's notation, with x along a, y along b and z normal to both. Symmetry gives the entries that aren't listed, and all change sign in the inverted crystal.", "Each largest value is over all polarisations of the light and directions of the field. The field's sense, which isn't given, is the one that makes r positive, and its parts' signs follow that.", "A field E changes the refractive index n by −n³rE/2.", "The electrons' and the ions' parts are given for the six largest entries only.", "The remaining notes are on the crystal's structure and ground state.", "The gap in r²SCAN+rVV10 is typically 20 to 30% too narrow, by our tests."], "structure": {"cell": {"a": 8.3, "b": 10.153, "c": 6.485, "beta": 127.5}, "sites": [["Ba", "4b", 0, 0.2395, 0], ["Ge", "2a", 0.4899, 0, 0.365], ["S", "2a", 0.2433, 0, 0.9458], ["S", "2a", 0.751, 0, 0.079], ["S", "2a", 0.7989, 0, 0.4328], ["S", "4b", 0.4846, 0.1945, 0.5062]], "relaxed_in": "r²SCAN+rVV10", "starting_structure": "a calculated one from the Alexandria database"}, "values": {"largest_r_pm_per_V": 7.83, "largest_n3r_pm_per_V": 87.1, "largest_n3r_over_the_permittivity_along_the_field_pm_per_V": 6.38, "of_the_largest_r": {"light_polarised": "at θ = 1° from z and φ = 180° from x", "field": "at θ = 3° from z and φ = 0° from x", "electrons_part_pm_per_V": 3.83, "ions_part_pm_per_V": 4.0, "clamped_permittivity_along_the_field": 13.7, "vibrations_that_give_most": [{"frequency_cm-1": 61, "part_pm_per_V": 1.52, "kinetic_energy": "73% on Ba and 19% on S"}, {"frequency_cm-1": 74, "part_pm_per_V": 1.24, "kinetic_energy": "59% on Ba, 27% on S and 14% on Ge"}, {"frequency_cm-1": 193, "part_pm_per_V": 1.2, "kinetic_energy": "73% on S and 26% on Ge"}]}, "r_pm_per_V": {"r33": 7.82, "r62": 4.17, "r21": 3.23, "r11": 2.5, "r13": -1.43, "r23": -0.93, "r31": 0.47, "r42": 0.43, "r51": 0.1, "r53": -0.09}, "electrons_parts_pm_per_V": {"r33": 3.83, "r62": 2.3, "r21": 2.2, "r11": 0.32, "r13": -0.07, "r23": -0.35}, "ions_parts_pm_per_V": {"r33": 3.99, "r62": 1.87, "r21": 1.03, "r11": 2.18, "r13": -1.36, "r23": -0.59}, "refractive_indices_for_light_polarised": {"at θ = 68° from z and φ = 0° from x": 2.193, "at θ = 22° from z and φ = 180° from x": 2.238, "along b": 2.254}}, "ground_state": {"method": "r²SCAN+rVV10", "program": "dft", "energy_above_hull_meV_per_atom": 88, "magnetic_order": "none"}, "notes_on_the_results": {"notes": ["The electrons' response keeps r²SCAN's own gap, which is about 1.9 eV on its k-mesh, though a mesh can miss the band edges. The cell is clamped, as above its acoustic resonances, so the part that a piezoelectric strain adds is left out.", "The product n³r is largest for about the same light and field as r.", "The ratio of n³r to the clamped permittivity along the field is largest for about the same light and field as r."]}, "run_times": {"this_property": ["r²SCAN DFPT Raman tensors and χ⁽²⁾ with their ground state (8 atoms, 4×4×4 k-mesh, 6×6×6 k-mesh for the density and further k-points of its own for the field's response): 63 s on 16 vCPUs (AMD EPYC).", "r²SCAN+rVV10 finite-difference Γ-point phonons with their ground state (8 atoms, 80 k-points): 31 s on 16 vCPUs (AMD EPYC).", "r²SCAN DFPT permittivity and Born charges with their ground state (8 atoms, 80 k-points, further k-points of its own for the field's response): 18 s on 16 vCPUs (AMD EPYC).", "Together these used 30 vCPU-minutes."]}}